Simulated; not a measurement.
{"formula": "CsBaCrCl6", "space_group": "P312", "property": "Bader charges", "method": {"name": "r²SCAN+U+rVV10 (U = 1 eV on Cr), with Bader's analysis of the density", "program": "our DFT code", "known_error": "In our tests on over 100 crystals, our DFT code's and VASP's mean charges of an element differed by 0.01 e in the median, and by about 0.3 e at most, in perchlorates, where our DFT code's match a calculation with all the electrons."}, "notes": ["A Bader charge is not an oxidation state: in a salt it's usually smaller, and in an alloy it also counts how the atoms share the space.", "Our own script averages the atoms' charges, and gives any maximum of the density on a bond between two like atoms of a non-metal or metalloid to those atoms.", "The remaining notes are on the crystal's structure and ground state.", "In our tests on five chlorides and bromides, the gap in r²SCAN with a U was up to 1.5 eV too narrow.", "r²SCAN+U+rVV10 can choose the wrong magnetic order, or give one to a crystal that really has none."], "caution": "The crystal's structure or ground state is in some doubt; see the notes after the results.", "values": {"mean_charges_e": {"Cs": 0.89, "Ba": 1.62, "Cr": 1.68, "Cl": -0.7}, "mean_basin_volumes_Å3": {"Cs": 39.4, "Ba": 28.1, "Cr": 9.2, "Cl": 34.4}}, "structure": {"cell": {"a": 7.262, "c": 6.954}, "sites": [["Cs", "1a", 0, 0, 0], ["Ba", "1d", "1/3", "2/3", 0.5], ["Cr", "1f", "2/3", "1/3", 0.5], ["Cl", "6l", 0.4037, 0.0686, 0.701]], "relaxed_in": "r²SCAN+U+rVV10 (U = 1 eV on Cr)", "starting_structure": "a calculated one from the Alexandria database"}, "ground_state": {"method": "r²SCAN+U+rVV10", "program": "our DFT code", "energy_above_hull_meV_per_atom": 126, "magnetic_order": "ferromagnetic", "kind_of_order_is_decided_in_this_method": false}, "notes_on_the_results": {"notes": ["The basins leave out 11% of the cell, where the density is under 0.001 electrons per bohr³.", "The remaining notes are on the crystal's structure and ground state.", "The magnetic order is undecided, since the lowest states are too close to rank with confidence.", "The gap depends on the order: in r²SCAN+U+rVV10 and on the same k-points, another state, with opposed spins and no net moment, has a gap that is 0.09 eV wider."]}, "run_times": {"this_property": ["Our DFT code, r²SCAN+U+rVV10 single point with Bader charges (9 atoms, 150 k-points, spin-polarised): 44 s on 16 vCPUs (Intel Xeon)."]}}